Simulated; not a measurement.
{"fragment": "Cl", "formula": "Cl", "covered_by": "CH3*, 8 in the cell, or 6.8 a nm²", "face": "CoSi(100)", "about": "Part of a network of reactions for the thermal atomic layer deposition of CoSi on itself. The slab was cut from the crystal at rev-vdW-DF2's lattice (a = 4.419 Å), and is 7.5 Å thick, with its lowest 50% of atoms held and Co and Si outermost. In rev-vdW-DF2 it had the lowest surface energy, by only 1 to 3%, of 29 endings of 6 low-index faces that aren't polar, each in its smallest cell, at chemical potentials midway between those of the film's equilibria with its two neighbouring solids. In rev-vdW-DF2's tests of this slab with Cl, CO and an adatom, a finer k-mesh than the energies' moved an energy of adsorption by up to 0.008 eV (0.5%), a wider cell (where the site was the same) by 0.005 eV (0.3%), and more held layers by 0.01 eV (0.7%), where the percentages are of those energies' mean size. The clean slab has no moment in rev-vdW-DF2, but r²SCAN+rVV10 has a magnetic state that is 20 meV an atom lower, which isn't used.", "method": "Plane-wave PAW DFT in our DFT code. rev-vdW-DF2 made the structures and vibrations, from starts that learned potentials proposed, and r²SCAN+rVV10, optB88-vdW and RPBE are single points on those structures. optB88-vdW is close kin to rev-vdW-DF2, so their agreement shows little. RPBE has no dispersion, so it binds large fragments too weakly, to the slab and to each other. A star marks what is adsorbed. Energies are electronic, with no zero-point energy unless they say so. PET-MAD ran with D3 dispersion. The slab is Co48Si48, with its lowest 48 atoms held, in a cell of 1.17 nm² by 22.5 Å, with a dipole correction. Its k-mesh is 2×2 shifted for structures and 3×3 for energies, which are extrapolated from a Gaussian smearing of 0.2 eV. Each energy had a search for lower electronic states. rev-vdW-DF2's also tested for a magnet, and the other methods have spin only where it found one. In a bond or a structure the slab's atoms are marked (s) and the layer's (l), and z is from the slab's highest atom under the layer alone. Atoms count as bonded within 1.22 times the sum of their covalent radii plus 0.1 Å, and hollows of different stacking aren't told apart. Wavenumbers are with the slab held still, so by the reduced mass the stretch of a bond to one of its atoms is too low, by up to about half where that atom is much the lighter. The layer is held still too, so the stretch of a heavy atom's bond to one of its light atoms can be several times too low. The layer's copies are spectators, and whatever the equation names is added to them. Every structure has that same count, which stay whole on the slab but are arranged anew, and its energy is taken against the layer alone, as its own search arranged it, which needn't be the lowest way. What is added can squeeze the spectators into the rest of a small cell, which can cost more than on a wide face at this coverage. Only a metal atom that is added, bare or in a complex, may bond to spectators, and not if one of its ligands is their like. Any other bond to one counts as another species, and so as another step. Whether such a layer would form, or last at a process's temperature, isn't tested here.", "the_layer_alone_in_rev-vdW-DF2": {"copies_by_their_bonds": {"C to 1 Co and 1 Si; H to 1 Co": 4, "C to 1 Co": 2, "C to 1 Si": 2}}, "known_errors": ["Against 9 binding energies of H, O and small molecules on Ru, Rh and Ir, derived from measurements, the mean absolute error was 0.33 eV (29% of the mean size) in rev-vdW-DF2, 0.49 (43%) in r²SCAN+rVV10, 0.33 (29%) in optB88-vdW and 0.29 (25%) in RPBE. In rev-vdW-DF2, all of them were too strong. RPBE's error is mostly that of NH₃ and two alkanes, which it binds too weakly or not at all. In rev-vdW-DF2, 7 differences between them of over 0.2 eV (0.61 on average) were 25% off, and 100% had the right sign. So rev-vdW-DF2 missed our pass mark (0.2 eV and 25%, with differences under 50% off and 85% right in sign). Trends between faces are barely tested. No measured case had a halogen, a precursor or a large ligand, or was on Mo or a compound.", "That check is of clean faces. Among spectators only two values were checked, water's binding among O on Ru and CO's barrier to burning among O on Rh (with 0.44 of a layer, against the measured 0.5), and the mean absolute error was 0.18 eV (20% of the mean size) in rev-vdW-DF2, 0.33 (37%) in r²SCAN+rVV10, 0.18 (21%) in optB88-vdW and 0.27 (30%) in RPBE. These are too few for a pass.", "A lower arrangement may exist. A fragment that is no step's reactant has seldom had such a start.", "Of 161 random states and tops on covered faces, a search twice as long from another seed found one lower by over 0.1 eV for 29 (18%), by 1.12 eV at most, and only a higher one for 25. It found one for 1 of the 2 that had none.", "In 14 random cases with no spin in the narrower cells, VASP's r²SCAN+rVV10 gave the saddles' heights over their two ends within 0.008 eV of this program's on average (1.0% of their mean size), and 0.04 eV at worst."], "search": "The learned potential PET-MAD relaxed 68 starts, and then 32 changes to the lowest. Another learned potential relaxed the lowest again. DFT relaxed 5 of the proposed structures.", "reaction": "Cl(g) → Cl*", "its_energy_eV": {"covered": {"rev-vdW-DF2": -3.07, "r²SCAN+rVV10": -3.08, "optB88-vdW": -3.09, "RPBE": -2.39, "range": "0.70 eV, 24% of their mean size (0.02 eV without RPBE)", "signs": "agree"}, "clean": {"rev-vdW-DF2": -3.45, "r²SCAN+rVV10": -3.55, "optB88-vdW": -3.41, "RPBE": -3.01}}, "rise_from_the_clean_face_eV": {"rev-vdW-DF2": 0.38, "r²SCAN+rVV10": 0.46, "optB88-vdW": 0.32, "RPBE": 0.62, "range": "0.30 eV, 67% of their mean size (0.14 eV without RPBE)", "signs": "agree"}, "in_rev-vdW-DF2": {"bonded": "Cl to 1 Co", "bonded_on_the_clean_face": "Cl to 1 Co and 1 Si", "bonds_to_the_slab_Å": {"Cl1–Co(s)": [2.21]}, "bader_charge_e": -0.55, "work_function_eV": {"the_layer_alone": 4.32, "with_it": 4.69}, "wavenumbers_cm-1": "112 151 252", "to_the_nearest_spectators_Å": ["Cl1–H(l) 2.55", "Cl1–H(l) 2.55", "Cl1–H(l) 2.60"], "structure_Å": "Cl1 0.00 0.00 1.92; Co(s) -0.28 -0.39 -0.24; H(l) 2.41 0.85 1.95; H(l) 0.20 2.54 2.01; H(l) -2.10 1.51 2.10"}, "run_times": ["a search for a fragment's layers with the learned potential PET-MAD (168 atoms): 8,293 s on 16 vCPUs (AMD EPYC).", "anneals by molecular dynamics, and relaxations with a learned potential, and not DFT (128 atoms): 125 s on one shared H100.", "relaxations with a learned potential, and not DFT, 2 runs (128 to 129 atoms): 2 s each on one shared H100.", "rev-vdW-DF2 relaxation of a slab in our DFT code, 10 runs (128 to 129 atoms): 72 to 240 s each on 16 vCPUs (AMD EPYC, Intel Xeon).", "rev-vdW-DF2 single point on a slab in our DFT code, with a search for lower electronic states, 4 runs (128 to 129 atoms): 31 to 1,154 s each on 16 vCPUs (AMD EPYC, Intel Xeon).", "a search for a fragment's poses with the learned potential PET-MAD (97 atoms): 96 s on 16 vCPUs (AMD EPYC).", "a search for a fragment's poses among spectators with the learned potential PET-MAD (129 atoms): 432 s on 16 vCPUs (AMD EPYC).", "r²SCAN+rVV10 single point on a slab in our DFT code, with a search for lower electronic states, 2 runs (128 to 129 atoms): 210 to 211 s each on 16 vCPUs (AMD EPYC, Intel Xeon).", "optB88-vdW single point on a slab in our DFT code, with a search for lower electronic states, 2 runs (128 to 129 atoms): 61 to 194 s each on 16 vCPUs (AMD EPYC, Intel Xeon).", "RPBE single point on a slab in our DFT code, with a search for lower electronic states, 2 runs (128 to 129 atoms): 37 to 62 s each on 16 vCPUs (AMD EPYC).", "rev-vdW-DF2 force constants of an adsorbate by finite differences in our DFT code (129 atoms): 136 s on 16 vCPUs (Intel Xeon)."]}